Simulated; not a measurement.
{"formula": "Y4PtSe3", "space_group": "I4/mmm", "property": "plasma frequency and Fermi velocity", "method": {"name": "r²SCAN", "program": "The DFT code and BoltzTraP2 26.3.1", "known_error": "In our tests on 28 metals, its plasma frequencies missed the measured ones by 13% in the median and were mostly too high, most of all in the magnets Fe and FeSn, at 1.7 and 2.6 times the measured."}, "notes": ["BoltzTraP2 interpolated the bands from 657 irreducible k-points. The sums over the Fermi surface are at 300 K, without spin–orbit coupling. The plasma frequency is Drude's, unscreened. All electrons are taken to have one mean free path λ, which isn't calculated. Correlations that make electrons heavier are left out.", "These are the figures of the magnetic order that is given, and can change much with that order."], "caution": "The crystal's structure or ground state is in some doubt; see the notes after the results.", "values": {"plasma_frequency_eV": 2.66, "rms_fermi_velocity_1e5_m_per_s": 3.26, "resistivity_times_mean_free_path_1e-16_ohm_m2": 25.1, "lowest_plasma_frequency_eV": 2.1, "highest_plasma_frequency_eV": 2.9, "resistivity_times_mean_free_path_along_best_axis_1e-16_ohm_m2": 22.2, "resistivity_times_mean_free_path_along_worst_axis_1e-16_ohm_m2": 33.9, "spin_polarisation_of_current_percent": 17}, "structure": {"cell": {"a": 5.803, "c": 11.558}, "sites": [["Y", "4c", 0, 0.5, 0], ["Y", "4e", 0, 0, 0.2406], ["Pt", "2a", 0, 0, 0], ["Se", "2b", 0, 0, 0.5], ["Se", "4d", 0, 0.5, 0.25]], "relaxed_in": "r²SCAN", "starting_structure": "a calculated one, made by putting other elements into a structure from the Materials Project or the Crystallography Open Database and relaxing it with the learned potential PET-OMat"}, "ground_state": {"method": "r²SCAN", "program": "dft", "energy_above_hull_meV_per_atom": 67, "magnetic_order": "ferromagnetic", "kind_of_order_is_decided_in_this_method": false}, "notes_on_the_results": {"notes": ["The plasma frequency is 2.90 eV in the ab plane and 2.10 along c, with a root mean square of 2.66.", "The resistivity times λ is 22.2 × 10⁻¹⁶ Ω m² in the ab plane and 33.9 along c, with a harmonic mean of 25.1.", "The mean plasma frequency is 2.04 eV for the majority spin and 1.71 eV for the minority spin, which add in squares. In these sums the two spins have 0.28 and 0.34 states per eV and atom, with root-mean-square velocities of 3.74 and 2.82 × 10⁵ m/s. With one relaxation time, the current's spin polarisation is 17%, in favour of the majority spin.", "The remaining notes are on the crystal's structure and ground state.", "The magnetic order is undecided, since the lowest states are too close to rank with confidence. DFT often gives a metal weak moments that the real one lacks, so this one's may not be real."]}, "run_times": {"this_property": ["r²SCAN single point with band energies, 7 runs (8 atoms, 432 k-points, spin-polarised): from 13 s (bands at 46 k-points) to 36 s (bands at 657 k-points) on 16 vCPUs (AMD EPYC), summing to 3.0 min.", "BoltzTraP2, band interpolation and Boltzmann transport, 4 runs (8 atoms, 9 bands): from 5 s (46 irreducible k-points) to 9 s (657 irreducible k-points) on 4 vCPUs (AMD EPYC), summing to 24 s.", "Together these used 50 vCPU-minutes."]}}